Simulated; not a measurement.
{"material": "amorphous Si₅₀Te₅₀ oxide", "nominal_atomic_percent": {"O": 66.67, "Si": 16.67, "Te": 16.67}, "how_its_cells_were_made": "The learned potential PET-MAD-S 1.6 cooled 6 melts of about 102 atoms (starting temperature 3400 to 4100 K) at 74 to 89 K/ps, with its pressure corrected to DFT's, to 45% of their starting temperature, and then to 300 K in a few ps. VASP, in r²SCAN+rVV10 without spin, then relaxed each glass's atoms and volume at 0 K. Springs kept the hot anions from pairing. So fast a quench leaves more disorder than a real glass has, and the composition may really crystallise or unmix.", "cell": "Number 3 of 6. One cell's values scatter about the glass's.", "atoms_in_the_cell": {"O": 68, "Si": 17, "Te": 17}, "structure": {"method": "A learned potential's quench, last relaxed in r²SCAN+rVV10 by our DFT code.", "cubic_cell_side_angstrom": 11.561, "positions_angstrom": {"O": [[11.11, 6.96, 3.3], [1.81, 10.44, 9.99], [7.35, 3.7, 2.96], [6.23, 5.23, 8.17], [5.78, 1.05, 6.86], [3.47, 6.2, 2.27], [6.12, 6.34, 2.3], [8.48, 9.73, 6.42], [3.32, 1.22, 5.84], [11.24, 4.97, 6.67], [11.28, 5.4, 9.38], [6.94, 9.08, 4.08], [8.4, 3.19, 0.62], [10.87, 8.14, 11.31], [9.79, 5.76, 0.2], [8.5, 5.51, 9.41], [2.42, 2.64, 10.29], [7.17, 11.3, 5.06], [9.02, 7.87, 1.94], [10.2, 2.61, 7.53], [7.81, 3.07, 8.55], [9.28, 10.76, 3.82], [10.17, 10.46, 10.65], [1.38, 3.64, 8.11], [11.49, 3.87, 0.08], [11.29, 1.26, 11.26], [6.89, 7.98, 7.77], [11.04, 8.48, 6.95], [1.88, 7.06, 0.3], [6.53, 1.4, 1.34], [4.9, 3.34, 6.06], [4.24, 6.79, 11.29], [4.1, 2.16, 0.65], [0.06, 10.62, 5.44], [0.19, 9.66, 2.7], [7.5, 2.44, 5.34], [1.83, 9.65, 7.16], [3.92, 10.89, 8.23], [1.18, 1.35, 4.31], [2.86, 4.52, 0.42], [3.56, 4.73, 8.92], [5.82, 4.14, 0.68], [8.26, 0.78, 7.27], [1.58, 2.29, 1.23], [5.18, 0.28, 10.66], [2.95, 10.0, 3.48], [10.54, 2.24, 2.04], [1.28, 8.24, 5.02], [9.33, 8.78, 8.85], [8.46, 4.91, 6.79], [3.27, 5.35, 6.3], [4.83, 5.23, 4.25], [5.28, 10.49, 2.55], [4.26, 7.11, 8.13], [3.41, 9.26, 0.86], [11.38, 10.98, 8.36], [8.63, 5.92, 3.61], [9.22, 8.36, 4.58], [1.67, 6.3, 8.04], [4.61, 7.85, 3.93], [9.25, 1.23, 9.62], [3.68, 1.1, 3.27], [8.9, 0.47, 0.56], [10.21, 1.3, 5.16], [9.67, 3.84, 4.69], [3.76, 2.23, 8.17], [5.1, 9.06, 10.04], [2.87, 3.39, 4.44]], "Si": [[0.64, 9.26, 6.1], [2.77, 3.31, 8.87], [2.73, 2.94, 0.28], [7.77, 4.67, 8.21], [4.78, 6.43, 3.17], [0.55, 5.09, 7.99], [2.71, 1.74, 4.4], [4.45, 1.93, 6.73], [7.22, 1.02, 6.04], [3.11, 6.07, 0.7], [9.93, 0.47, 10.88], [9.5, 7.26, 3.42], [8.9, 1.89, 8.21], [8.24, 9.92, 4.75], [3.93, 4.34, 5.23], [0.01, 2.42, 0.81], [3.23, 5.89, 7.82]], "Te": [[9.09, 8.08, 7.05], [5.51, 10.72, 9.2], [3.1, 8.38, 10.84], [1.09, 8.13, 3.1], [7.83, 4.37, 4.94], [5.13, 9.65, 4.29], [8.5, 1.78, 1.91], [10.04, 4.41, 10.43], [5.99, 6.98, 9.02], [7.3, 4.96, 1.55], [3.49, 11.09, 2.06], [9.17, 7.59, 0.08], [11.05, 0.06, 3.93], [1.84, 11.23, 8.3], [11.14, 9.36, 9.43], [5.83, 2.26, 11.42], [10.99, 3.03, 5.8]]}}, "density": {"method": "The volume that VASP's r²SCAN+rVV10 gave after the learned potential's quench.", "known_error": "It was 4% from the measured density (root mean square) in 45 oxide glasses and dense films.", "g_per_cm3": 4.01}, "thermal_conductivity": {"method": "Calculated by the harmonic theory of Allen and Feldman, in r²SCAN+rVV10 without spin, by our plane-wave PAW DFT code. That relaxed the cell's atoms again at its volume, to 0.003 eV/Å, and found its force constants by perturbation theory, at 500 eV and Γ. They were interpolated to 4×4×4 wavevectors, with the long-ranged forces of the Born charges. A mode's diffusivity sums its couplings to the others by the heat flux, and we gave that sum's delta function a Gaussian's standard deviation of 1.2 meV, which is four spacings of the lower half of the modes. The modes have Bose–Einstein statistics, and the structure is frozen at every temperature. Anharmonicity, the long free paths of sound waves, any electrons' heat and a film's interfaces are left out.", "known_error": "It usually reads low, and it failed its check on films. For about 55 bulk oxide glasses at room temperature, it gave a median 0.8 of the measured value, and 0.65 to 1.1 for eight in ten. About a quarter of those were measured as diffusivities, which we multiplied by our own heat capacities. For 19 oxide and nitride films the median was 0.8 too, but that range was 0.5 to 1.6, and it predicted the changes between one laboratory's films no better than assuming none. In–Zn and In–Ga–Zn oxides read 0.45 to 0.75, and no oxide of Hf or Zr could be checked. Other temperatures are nearly unchecked, and the cold values can be much lower still, as Si₃N₄'s was at 100 K.", "cautions": ["Some of these results are doubtful; see the notes after them."], "at_300_k_w_per_m_k": 0.552, "along_x_y_and_z_at_300_k_w_per_m_k": [0.558, 0.581, 0.516], "by_temperature_w_per_m_k": {"100 K": 0.33, "150 K": 0.42, "200 K": 0.478, "250 K": 0.52, "300 K": 0.552, "400 K": 0.595, "500 K": 0.622, "600 K": 0.64}, "notes_on_the_results": {"cautions": ["In this cell, some interpolated modes away from Γ are imaginary, and are left out."]}}, "dielectric_response": {"method": "Perturbation theory in r²SCAN+rVV10 by our DFT code, on a shifted 2×2×2 mesh, with the ions' part from the harmonic modes at Γ. One soft mode can dominate that part in a cell.", "known_error": "These weren't themselves checked against measurements. In 356 oxide cells both constants were a median 2% above those of a method in VASP, whose static constant erred by about 25% against measured oxides. That one was 1.6 to 1.8 times too high for five of nine films with much La or Zr, and only 0.4 to 0.6 of the four highest measured constants, those of Nb₂O₅, SrTa₂O₆, LaLuO₃ and a bismuth borate.", "electronic_dielectric_constant": 3.22, "static_dielectric_constant": 12.4, "mean_born_charges_e": {"O": -1.89, "Si": 3.53, "Te": 4.01}}, "run_times": ["r²SCAN+rVV10 relaxation, perturbation theory with a field and Allen–Feldman sums in our DFT code (102 atoms): 746 s on 16 vCPUs (AMD EPYC)."]}